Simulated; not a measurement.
{"formula": "Sr2AgSi", "space_group": "R3m", "property": "plasma frequency and Fermi velocity", "method": {"name": "r²SCAN+rVV10", "program": "The DFT code and BoltzTraP2 26.3.1", "known_error": "In our tests on 28 metals, its plasma frequencies missed the measured ones by 13% in the median and were mostly too high, most of all in the magnets Fe and FeSn, at 1.7 and 2.6 times the measured."}, "notes": ["BoltzTraP2 interpolated the bands from 438 irreducible k-points. The sums over the Fermi surface are at 300 K, without spin–orbit coupling. The plasma frequency is Drude's, unscreened. All electrons are taken to have one mean free path λ, which isn't calculated. Correlations that make electrons heavier are left out.", "These are the figures of the magnetic order that is given, and can change much with that order."], "caution": "The crystal's structure or ground state is in some doubt; see the notes after the results.", "values": {"plasma_frequency_eV": 2.58, "rms_fermi_velocity_1e5_m_per_s": 4.66, "resistivity_times_mean_free_path_1e-16_ohm_m2": 36.5, "lowest_plasma_frequency_eV": 1.96, "highest_plasma_frequency_eV": 2.84, "resistivity_times_mean_free_path_along_best_axis_1e-16_ohm_m2": 31.1, "resistivity_times_mean_free_path_along_worst_axis_1e-16_ohm_m2": 55.9, "spin_polarisation_of_current_percent": -18}, "structure": {"cell": {"a": 4.473, "c": 23.773}, "sites": [["Sr", "3a", 0, 0, 0], ["Sr", "3a", 0, 0, 0.1693], ["Ag", "3a", 0, 0, 0.4177], ["Si", "3a", 0, 0, 0.7522]], "relaxed_in": "r²SCAN+rVV10", "starting_structure": "a calculated one from the Alexandria database"}, "ground_state": {"method": "r²SCAN+rVV10", "program": "dft", "energy_above_hull_meV_per_atom": 92, "magnetic_order": "ferromagnetic", "kind_of_order_is_decided_in_this_method": false}, "notes_on_the_results": {"notes": ["The plasma frequency is 2.84 eV in the ab plane and 1.96 along c, with a root mean square of 2.58.", "The resistivity times λ is 31.1 × 10⁻¹⁶ Ω m² in the ab plane and 55.9 along c, with a harmonic mean of 36.5.", "The mean plasma frequency is 1.65 eV for the majority spin and 1.99 eV for the minority spin, which add in squares. In these sums the two spins have 0.17 and 0.23 states per eV and atom, with root-mean-square velocities of 4.54 and 4.75 × 10⁵ m/s. With one relaxation time, the current's spin polarisation is 18%, in favour of the minority spin.", "The remaining notes are on the crystal's structure and ground state.", "The magnetic order is undecided, since no order with opposed spins was tried. DFT often gives a metal weak moments that the real one lacks, so this one's may not be real."]}, "run_times": {"this_property": ["r²SCAN+rVV10 single point with band energies, 5 runs (4 atoms, 1,728 k-points, spin-polarised): from 35 s (bands at 66 k-points) to 60 s (bands at 320 k-points) on 16 vCPUs (Intel Xeon), summing to 4.0 min.", "BoltzTraP2, band interpolation and Boltzmann transport, 3 runs (4 atoms, 7 bands): from 6 s (66 irreducible k-points) to 11 s (438 irreducible k-points) on 4 vCPUs (AMD EPYC), summing to 27 s.", "Together these used 66 vCPU-minutes."]}}